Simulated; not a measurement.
{"formula": "Au4AlSn5", "space_group": "C2/m", "property": "plasma frequency and Fermi velocity", "method": {"name": "r²SCAN", "program": "The DFT code and BoltzTraP2 26.3.1", "known_error": "In our tests on 28 metals, its plasma frequencies missed the measured ones by 13% in the median and were mostly too high, most of all in the magnets Fe and FeSn, at 1.7 and 2.6 times the measured."}, "notes": ["BoltzTraP2 interpolated the bands from 1938 irreducible k-points. The sums over the Fermi surface are at 300 K, without spin–orbit coupling. The plasma frequency is Drude's, unscreened. All electrons are taken to have one mean free path λ, which isn't calculated. Correlations that make electrons heavier are left out."], "values": {"plasma_frequency_eV": 5.49, "rms_fermi_velocity_1e5_m_per_s": 8.97, "resistivity_times_mean_free_path_1e-16_ohm_m2": 15.6, "lowest_plasma_frequency_eV": 3.66, "highest_plasma_frequency_eV": 6.41, "resistivity_times_mean_free_path_along_best_axis_1e-16_ohm_m2": 11.8, "resistivity_times_mean_free_path_along_worst_axis_1e-16_ohm_m2": 29.9}, "structure": {"cell": {"a": 18.194, "b": 4.17, "c": 6.953, "beta": 113.74}, "sites": [["Au", "4i", 0.1517, 0, 0.0654], ["Au", "4i", 0.4724, 0, 0.1932], ["Al", "2a", 0, 0, 0], ["Sn", "2c", 0, 0, 0.5], ["Sn", "4i", 0.3159, 0, 0.1894], ["Sn", "4i", 0.3611, 0, 0.673]], "relaxed_in": "r²SCAN", "starting_structure": "a calculated one from the Alexandria database"}, "ground_state": {"method": "r²SCAN", "program": "dft", "energy_above_hull_meV_per_atom": 126, "magnetic_order": "none"}, "notes_on_the_results": {"notes": ["The plasma frequency is 6.41 eV at 4° from c, 6.00 along b and 3.66 at 4° from the normal to the bc plane, with a root mean square of 5.49. On their own k-mesh, these sums have 0.35 states per eV and atom at the Fermi level.", "The resistivity times λ is 11.8 × 10⁻¹⁶ Ω m² at 4° from c, 13.4 along b and 29.9 at 4° from the normal to the bc plane, with a harmonic mean of 15.6."]}, "run_times": {"this_property": ["r²SCAN single point with band energies, 8 runs (10 atoms, 200 k-points): from 7 s (bands at 262 k-points) to 96 s (bands at 969 k-points) on 16 vCPUs, summing to 4.4 min.", "BoltzTraP2, band interpolation and Boltzmann transport, 4 runs (10 atoms, 8 bands): from 10 s (112 irreducible k-points) to 25 s (1,938 irreducible k-points) on 4 vCPUs (Intel Xeon), summing to 60 s.", "Together these used 75 vCPU-minutes."]}}